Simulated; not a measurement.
{"material": "La(111) on Ta₂C(0001) (anti-CdI₂ structure)", "family": "metal films on conducting carbides and nitrides", "design": {"metal": "La(111)", "substrate": "Ta2C(0001)"}, "interface": "La(111) on Ta₂C(0001) (anti-CdI₂ structure)", "metal_structure": "fcc", "model": "A clean film on a clean face, at 0 K. It is strained to a common cell with at least six of its atoms to a layer, and never to a smaller one or a multiple of that, even where the two lattices match, so it usually meets the face at many different sites. The work of adhesion is the work to part them, or twice the metal's surface energy if that is less. The contact angle follows from it by the Young–Dupré equation.", "method": "r²SCAN+rVV10 with PAW at 450 eV, in the DFT code. The learned potential PET-MAD searched for the face's reconstruction and the film's placing, and DFT relaxed the lowest that it found, with the ceramic's lower half held and the film's outer layers rigid. There is no dipole correction. Each material's crystal and surface energy, and an insulator's band edges, were calculated once beforehand, and aren't among this design's timed runs.", "check_against_measurements": {"summary": "The work of adhesion was compared with published wetting, mostly read at second hand (Samsonov 1980, Xiao 1996, Nicholas 1998, Frage 2002, and others). Nearly all is of liquid drops, whose works were divided by 0.78, the median ratio of the liquids' measured tensions to the calculated surface energies. Only six pairs on these crystals were scored, too few for a verdict. Changes between Ag, Cu, Co and Ni on TiN were 0.89 J/m² off, against 1.68 for predicting none. The one change of substrate was 2.7 J/m² off, against a single doubtful angle for Co on ZrN, so the least change is supported only for a change of metal. On TiN and TiC, Ag, Cu, Co and Sn came out 0.5 to 1.2 J/m² too high. Pairs that reacted in the laboratory or were disputed were left out, though some are allowed here, such as Co on TiC. The angle was not scored, and the height is unchecked. Those six are all on the rock salt structure. Two that were found later, Cu on Mo₂C and Ag on Ti₂SnC, were missed by 0.1 and 0.2 J/m². The second was calculated to wet fully, so its value is just twice silver's surface energy. The other structures are unchecked, as are films of Sb, Bi and compounds.", "properties": {"work of adhesion": {"bar": "missed, with an error in a change of 1.30 J/m² where at most 0.45 was allowed, on 4 independent changes where 8 were needed", "least_change_taken_as_resolved": "1.5 J/m²"}}}, "work_of_adhesion_J_per_m2": 1.7, "work_to_part_J_per_m2": 2.89, "work_to_part_before_sides_relax_J_per_m2": 3.15, "work_to_part_by_PET_MAD_J_per_m2": 2.88, "given_back_as_sides_relax_J_per_m2": {"film": 0.23, "ceramic": 0.03}, "contact_angle_degrees": 0, "metal_surface_energy_J_per_m2": 0.85, "ceramic_surface_energy_mean_of_both_faces_J_per_m2": 3.41, "first_layer_above_highest_ceramic_atom_angstrom": 2.81, "first_layer_to_nearest_ceramic_atom": {"La–Ta": {"least_angstrom": 2.98, "mean_angstrom": 3.13, "film_atoms": 9, "film_atoms_near_the_least": 9, "near_means_within_angstrom": 0.35}, "La–C": {"least_angstrom": 4.11, "mean_angstrom": 4.24, "film_atoms": 9, "film_atoms_near_the_least": 9, "near_means_within_angstrom": 0.35}}, "in_the_top_angstrom_of_a_cell_of_the_bare_face": "1 Ta", "area_angstrom2": 108.4, "film_principal_strains": [0.0083, 0.0083], "angle_as_laid_between_film_shortest_in_plane_bond_and_face_shortest_repeat_degrees": 13.9, "k_mesh": [3, 3, 1], "crystals": ["Ta₂C is indexed in P-3m1, with a = 3.103 Å, c = 4.933 Å, as DFT relaxed it. It started from the Crystallography Open Database's entry 8101059, which PET-MAD relaxed first."], "structure_relaxed_by_PET_MAD": {"cell_angstrom": [[3.103, -10.748, 0.0], [10.86, -2.687, 0.0], [0.0, 0.0, 30.114]], "elements": ["Ta", "Ta", "Ta", "Ta", "Ta", "Ta", "Ta", "Ta", "Ta", "Ta", "Ta", "Ta", "Ta", "C", "C", "C", "C", "C", "C", "C", "C", "C", "C", "C", "C", "C", "Ta", "Ta", "Ta", "Ta", "Ta", "Ta", "Ta", "Ta", "Ta", "Ta", "Ta", "Ta", "Ta", "Ta", "Ta", "Ta", "Ta", "Ta", "Ta", "Ta", "Ta", "Ta", "Ta", "Ta", "Ta", "Ta", "C", "C", "C", "C", "C", "C", "C", "C", "C", "C", "C", "C", "C", "Ta", "Ta", "Ta", "Ta", "Ta", "Ta", "Ta", "Ta", "Ta", "Ta", "Ta", "Ta", "Ta", "La", "La", "La", "La", "La", "La", "La", "La", "La", "La", "La", "La", "La", "La", "La", "La", "La", "La", "La", "La", "La", "La", "La", "La", "La", "La", "La", "La", "La", "La", "La", "La", "La", "La", "La", "La"], "positions_angstrom": [[10.861, -9.854, 5.5], [7.758, -9.854, 5.5], [4.656, -9.854, 5.5], [9.31, -7.166, 5.5], [6.207, -7.166, 5.5], [3.104, -7.166, 5.5], [7.758, -4.479, 5.5], [4.656, -4.479, 5.5], [1.553, -4.479, 5.5], [6.207, -1.792, 5.5], [3.104, -1.792, 5.5], [10.861, -4.479, 5.5], [12.413, -12.541, 5.5], [12.412, -10.749, 6.71], [9.309, -10.749, 6.71], [6.206, -10.749, 6.71], [10.861, -8.062, 6.71], [7.758, -8.062, 6.71], [4.655, -8.062, 6.71], [9.309, -5.375, 6.71], [6.206, -5.375, 6.71], [3.104, -5.375, 6.71], [7.758, -2.688, 6.71], [4.655, -2.688, 6.71], [1.552, -2.688, 6.71], [0.001, -0.0, 6.71], [9.308, -8.957, 7.956], [6.206, -8.957, 7.956], [3.103, -8.957, 7.956], [7.757, -6.27, 7.956], [4.654, -6.27, 7.956], [12.411, -8.957, 7.956], [6.206, -3.583, 7.956], [3.103, -3.583, 7.956], [10.86, -6.27, 7.956], [7.757, -11.644, 7.956], [1.551, -0.896, 7.956], [9.308, -3.583, 7.956], [10.86, -11.644, 7.956], [10.853, -9.843, 10.392], [7.75, -9.849, 10.402], [4.66, -9.851, 10.41], [9.306, -7.168, 10.403], [6.206, -7.169, 10.412], [3.105, -7.166, 10.402], [7.766, -4.488, 10.384], [4.645, -4.492, 10.39], [1.548, -4.483, 10.401], [6.195, -1.792, 10.375], [3.097, -1.798, 10.396], [10.867, -4.479, 10.396], [12.423, -12.532, 10.383], [12.402, -10.745, 11.637], [9.28, -10.746, 11.632], [6.214, -10.756, 11.666], [10.847, -8.056, 11.649], [7.752, -8.057, 11.668], [4.661, -8.061, 11.675], [9.321, -5.358, 11.641], [6.216, -5.386, 11.644], [3.102, -5.396, 11.653], [7.77, -2.68, 11.608], [4.652, -2.712, 11.63], [1.564, -2.69, 11.649], [13.978, -13.416, 11.648], [9.29, -8.972, 12.921], [6.214, -8.978, 12.929], [3.085, -8.913, 12.919], [7.807, -6.25, 12.922], [4.685, -6.265, 12.928], [12.376, -8.967, 12.9], [6.255, -3.598, 12.816], [3.115, -3.63, 12.9], [10.864, -6.247, 12.89], [7.744, -11.714, 12.888], [1.546, -0.903, 12.914], [9.323, -3.517, 12.868], [10.808, -11.646, 12.819], [8.659, -14.361, 15.585], [5.4, -13.147, 15.72], [12.476, -15.352, 15.628], [7.887, -10.46, 15.625], [4.158, -9.996, 15.706], [11.552, -11.534, 15.586], [9.746, -18.038, 15.698], [6.17, -17.026, 15.736], [13.565, -18.464, 15.745], [9.428, -16.003, 18.792], [5.881, -15.196, 18.442], [13.058, -16.99, 18.789], [8.431, -12.383, 18.459], [4.817, -11.604, 18.893], [11.978, -13.474, 18.448], [10.498, -19.661, 18.86], [6.801, -18.739, 18.55], [14.162, -20.591, 18.741], [12.268, -18.962, 21.594], [8.648, -18.066, 21.594], [5.028, -17.171, 21.594], [11.234, -15.379, 21.594], [7.614, -14.484, 21.594], [3.994, -13.588, 21.594], [10.199, -11.796, 21.594], [6.579, -10.901, 21.594], [2.959, -10.005, 21.594], [9.165, -15.976, 24.614], [5.545, -15.081, 24.614], [12.785, -16.872, 24.614], [8.131, -12.394, 24.614], [4.511, -11.498, 24.614], [11.751, -13.289, 24.614], [10.199, -19.559, 24.614], [6.579, -18.664, 24.614], [13.819, -20.455, 24.614]]}, "structure_relaxed_by_DFT": {"cell_angstrom": [[3.103, -10.748, 0.0], [10.86, -2.687, 0.0], [0.0, 0.0, 30.114]], "elements": ["Ta", "Ta", "Ta", "Ta", "Ta", "Ta", "Ta", "Ta", "Ta", "Ta", "Ta", "Ta", "Ta", "C", "C", "C", "C", "C", "C", "C", "C", "C", "C", "C", "C", "C", "Ta", "Ta", "Ta", "Ta", "Ta", "Ta", "Ta", "Ta", "Ta", "Ta", "Ta", "Ta", "Ta", "Ta", "Ta", "Ta", "Ta", "Ta", "Ta", "Ta", "Ta", "Ta", "Ta", "Ta", "Ta", "Ta", "C", "C", "C", "C", "C", "C", "C", "C", "C", "C", "C", "C", "C", "Ta", "Ta", "Ta", "Ta", "Ta", "Ta", "Ta", "Ta", "Ta", "Ta", "Ta", "Ta", "Ta", "La", "La", "La", "La", "La", "La", "La", "La", "La", "La", "La", "La", "La", "La", "La", "La", "La", "La", "La", "La", "La", "La", "La", "La", "La", "La", "La", "La", "La", "La", "La", "La", "La", "La", "La", "La"], "positions_angstrom": [[10.861, -9.854, 5.5], [7.758, -9.854, 5.5], [4.656, -9.854, 5.5], [9.31, -7.166, 5.5], [6.207, -7.166, 5.5], [3.104, -7.166, 5.5], [7.758, -4.479, 5.5], [4.656, -4.479, 5.5], [1.553, -4.479, 5.5], [6.207, -1.792, 5.5], [3.104, -1.792, 5.5], [10.861, -4.479, 5.5], [12.413, -12.541, 5.5], [12.412, -10.749, 6.71], [9.309, -10.749, 6.71], [6.206, -10.749, 6.71], [10.861, -8.062, 6.71], [7.758, -8.062, 6.71], [4.655, -8.062, 6.71], [9.309, -5.375, 6.71], [6.206, -5.375, 6.71], [3.104, -5.375, 6.71], [7.758, -2.688, 6.71], [4.655, -2.688, 6.71], [1.552, -2.688, 6.71], [0.001, -0.0, 6.71], [9.308, -8.957, 7.956], [6.206, -8.957, 7.956], [3.103, -8.957, 7.956], [7.757, -6.27, 7.956], [4.654, -6.27, 7.956], [12.411, -8.957, 7.956], [6.206, -3.583, 7.956], [3.103, -3.583, 7.956], [10.86, -6.27, 7.956], [7.757, -11.644, 7.956], [1.551, -0.896, 7.956], [9.308, -3.583, 7.956], [10.86, -11.644, 7.956], [10.862, -9.838, 10.422], [7.756, -9.844, 10.426], [4.662, -9.842, 10.437], [9.316, -7.162, 10.432], [6.212, -7.166, 10.438], [3.108, -7.16, 10.435], [7.768, -4.481, 10.408], [4.656, -4.486, 10.418], [1.555, -4.476, 10.428], [6.203, -1.785, 10.405], [3.104, -1.791, 10.428], [10.874, -4.472, 10.42], [12.425, -12.523, 10.412], [12.408, -10.737, 11.656], [9.293, -10.743, 11.646], [6.209, -10.741, 11.67], [10.859, -8.05, 11.661], [7.758, -8.054, 11.675], [4.665, -8.061, 11.687], [9.325, -5.358, 11.646], [6.224, -5.38, 11.656], [3.109, -5.38, 11.663], [7.764, -2.674, 11.625], [4.661, -2.702, 11.642], [1.562, -2.686, 11.659], [13.98, -13.41, 11.659], [9.296, -8.965, 12.907], [6.224, -8.961, 12.937], [3.093, -8.92, 12.926], [7.798, -6.248, 12.908], [4.68, -6.266, 12.915], [12.402, -8.948, 12.912], [6.236, -3.593, 12.847], [3.122, -3.602, 12.903], [10.862, -6.247, 12.908], [7.744, -11.676, 12.878], [1.551, -0.888, 12.913], [9.325, -3.535, 12.851], [10.835, -11.633, 12.852], [8.759, -14.263, 15.766], [5.183, -13.309, 15.738], [12.493, -15.165, 15.728], [7.917, -10.568, 15.754], [4.413, -9.872, 15.754], [11.623, -11.482, 15.745], [9.827, -17.935, 15.753], [6.306, -16.975, 15.755], [13.537, -18.636, 15.742], [9.378, -15.974, 18.574], [5.798, -15.179, 18.579], [13.011, -16.919, 18.758], [8.349, -12.358, 18.553], [4.753, -11.583, 18.716], [11.955, -13.386, 18.558], [10.384, -19.576, 18.82], [6.784, -18.774, 18.606], [14.04, -20.477, 18.586], [12.227, -19.017, 21.725], [8.608, -18.122, 21.725], [4.988, -17.226, 21.725], [11.193, -15.434, 21.725], [7.573, -14.539, 21.725], [3.953, -13.643, 21.725], [10.159, -11.852, 21.725], [6.539, -10.956, 21.725], [2.919, -10.06, 21.725], [9.125, -16.032, 24.745], [5.505, -15.136, 24.745], [12.744, -16.927, 24.745], [8.09, -12.449, 24.745], [4.47, -11.553, 24.745], [11.71, -13.344, 24.745], [10.159, -19.614, 24.745], [6.539, -18.719, 24.745], [13.779, -20.51, 24.745]]}, "work_of_adhesion_is_capped": "The calculated work to part is larger than the metal's own work of cohesion, so the work of adhesion is the latter. The work to part is the interface's, and a margin of under about 0.1 J/m² doesn't settle which would break first.", "run_times": ["search of a film's placings with PET-MAD (114 atoms): 57 s on 16 vCPUs (AMD EPYC).", "r²SCAN+rVV10 relaxation of a slab, 5 runs (36 to 114 atoms): 72 to 705 s each on 16 vCPUs (AMD EPYC, Intel Xeon)."]}